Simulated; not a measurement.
{"formula": "FePd2Pt2", "space_group": "I4/mmm", "property": "magnetic ground state among collinear orders", "method": {"name": "r²SCAN", "program": "dft", "known_error": "On metals of V to Ni other than oxides and halides in our tests, it told rightly whether a magnet has a net moment or is an antiferromagnet in 82 of 96, made strong magnets' net moments 14% too large on average, and gave moments to 13 of 22 that have no magnetic order. Its competing phases and elements may have used one too. Put on one zero, their energies agreed within 0.13 meV per atom in nine of ten, but about one magnetic run in fifty ended in another state."}, "notes": ["The moments are spins alone, and a site's is that within a sphere whose radius is about 0.4 of its atom's shortest bond.", "The values with spin–orbit coupling rest on a further run, with no atom moved and the spins started along c. All the others leave it out.", "r²SCAN puts the magnetic metals Cr, Fe and Co too low in energy beside many of their compounds, so one that has been made can seem unstable, most of all where that element is among its competing phases.", "Plain r²SCAN's moments in the antiferromagnetic metals that we tested were about right where the measured ones are large, but 1 to 2 μB too high where those are about 2 μB or less. Plain r²SCAN also gives moments, small or large, to many metals that have no magnetic order."], "caution": "Some of these results are doubtful; see the notes after them.", "values": {"magnetic_order": "antiferromagnetic", "kind_of_order_is_decided_in_this_method": false, "net_moment_μB_per_formula_unit": 0.0, "site_moments_μB": {"Fe": [3.36, -3.36], "Pd": [0.09, -0.09], "Pt": [0.34, -0.34]}, "with_spin_orbit": {"sizes_of_spin_moments_μB": {"Fe": 3.33, "Pt": 0.32}}, "without_it_on_the_same_k_points": {"sizes_of_spin_moments_μB": {"Fe": 3.35, "Pt": 0.34}}, "list_of_orders": [{"order": "parallel spins", "energy_meV_per_magnetic_atom": 0}, {"order": "the ground state's order (spins opposed in none of the Fe–Fe pairs at 2.75 Å and all at 9.89 Å)", "energy_meV_per_magnetic_atom": 8.1}, {"order": "spins opposed in 1/4 of the Fe–Fe pairs at 2.75 Å and 1/4 at 9.89 Å", "energy_meV_per_magnetic_atom": 60}, {"order": "spins opposed in 1/4 of the Fe–Fe pairs at 2.75 Å and 3/4 at 9.89 Å", "energy_meV_per_magnetic_atom": 61}, {"order": "spins opposed in all of the Fe–Fe pairs at 2.75 Å and half at 9.89 Å", "energy_meV_per_magnetic_atom": 87}]}, "structure": {"cell": {"a": 2.738, "c": 19.484}, "sites": [["Fe", "2a", 0, 0, 0], ["Pd", "4e", 0, 0, 0.1981], ["Pt", "4e", 0, 0, 0.4073]], "relaxed_in": "r²SCAN", "starting_structure": "a calculated one from the Alexandria database"}, "ground_state": {"method": "r²SCAN", "program": "dft", "energy_above_hull_meV_per_atom": 8}, "notes_on_the_results": {"notes": ["By their coarse meshes of k-points, the list's energies can be several meV off.", "The magnetic order is undecided, since the lowest states are too close to rank with confidence. One of them has a net moment of 4.3 μB per formula unit, and the values are for another. Spins are parallel out to 9.87 Å, and opposed in all of the Fe–Fe pairs at 9.93 Å and in all at 10.66 Å. The spins form alternating (001) layers, 9.7 Å apart.", "This is the lowest state found from nine collinear starts. The list's distances and energies, per Fe, are from rougher runs with fewer k-points, on the structure relaxed from parallel spins. With the two compared states relaxed and with the full k-points, this state lies 0.7 meV per Fe below parallel spins. The list leaves out further states, from +111 up."]}}